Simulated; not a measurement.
{"formula": "SrIr3Zn2", "space_group": "P6/mmm", "property": "relaxed structure and formation energy", "method": {"name": "r²SCAN", "program": "our DFT code", "known_error": "On alloys and other crystals with few anions or none in our tests, it missed measured formation enthalpies by 0.05 eV per atom and volumes by 1.5% on average. Its competing phases and elements may have used any of our builds. Put on one zero, their energies agreed within 0.13 meV per atom in nine of ten, but about one magnetic run in fifty ended in another state."}, "notes": ["A learned potential took the relaxation's first steps, and DFT finished it. No distortion of lower symmetry was looked for, except any that an order of spins or orbitals brings, so the crystal may be unstable against one.", "The values with spin–orbit coupling rest on a further run, with no atom moved and the spins started along c. All the others leave it out. In our tests on six compounds, our DFT code and VASP differed by 0.01 eV per atom on average in the coupling's effect on the formation energy.", "The hull is built from a list of measured and predicted phases of these elements, in the same method. Most of those were relaxed by a learned potential and then loosely by DFT, which in a few left the potential's cell as it was.", "In our tests the cohesive energies of 22 transition metals missed by 0.4 eV per atom on average, and a compound carries its elements' errors in proportion.", "The states at the Fermi level are averaged over about 0.1 eV.", "The formation energy is relative to fcc Sr (ferromagnetic in r²SCAN, unlike the real metal; the moments lower that metal by about 8 meV per Sr atom), fcc Ir and hcp Zn.", "Our list of phases has no other structure of this formula, so none was compared."], "caution": "Some of these results are doubtful; see the notes after them.", "values": {"formation_energy_eV_per_atom": -0.308, "energy_above_hull_meV_per_atom": 31, "cohesive_energy_eV_per_atom": 4.66, "band_gap_eV": 0.0, "states_at_fermi_level_per_eV_per_atom": 0.87, "unenhanced_sommerfeld_coefficient_mJ_per_K2_per_mol_of_atoms": 2.06, "density_g_per_cm3": 12.6, "volume_Å3_per_atom": 17.46, "magnetic_order": "ferromagnetic", "kind_of_order_is_decided_in_this_method": true, "net_moment_μB_per_formula_unit": 0.87, "formation_energy_with_spin_orbit_eV_per_atom": -0.32, "band_gap_with_spin_orbit_eV": 0.0, "dimensions_of_bonding": 3, "is_polar": false, "nearest_neighbours_Å": {"Ir–Zn": 2.57, "Sr–Zn": 3.15}, "neighbours": {"Sr": "6 Zn at 3.15 Å, 12 Ir at 3.40 Å and 2 Sr at 4.07 Å", "Ir": "4 Zn at 2.57 Å, 4 Ir at 2.72 Å and 4 Sr at 3.40 Å [icosahedron]", "Zn": "6 Ir at 2.57 Å, 3 Zn at 3.15 Å and 3 Sr at 3.15 Å"}, "lowest_mixture_of_other_formulas": [{"formula": "Sr3Ir7Zn2", "space_group": "R-3m", "share_of_atoms": 0.667, "formation_energy_eV_per_atom": -0.36, "structure_is_by_analogy": true}, {"formula": "Ir4Zn9", "space_group": "I4/mmm", "share_of_atoms": 0.289, "formation_energy_eV_per_atom": -0.305, "structure_is_from": "our own calculations"}, {"formula": "IrZn", "space_group": "C2/m", "share_of_atoms": 0.044, "formation_energy_eV_per_atom": -0.24, "structure_is_from": "OQMD"}], "energy_above_that_mixture_meV_per_atom": 31}, "structure": {"cell": {"a": 5.449, "c": 4.073}, "sites": [["Sr", "1a", 0, 0, 0], ["Ir", "3g", 0.5, 0, 0.5], ["Zn", "2c", "1/3", "2/3", 0]], "relaxed_in": "r²SCAN", "before_relaxation": {"source": "a calculated one from the Alexandria database", "space_group": "P6/mmm", "cell": {"a": 5.496, "c": 4.123}, "sites": [["Sr", "1a", 0, 0, 0], ["Ir", "3g", 0.5, 0, 0.5], ["Zn", "2c", "1/3", "2/3", 0]]}}, "notes_on_the_results": {"notes": ["The relaxed crystal is itself among the listed phases, one from Alexandria.", "DFT often gives a metal weak moments that the real one lacks, so this one's may not be real.", "Its states at the Fermi level have no value with spin–orbit coupling, since the ground state and the further runs with it and without it don't all have the same net moment, which may or may not be the coupling's doing.", "The moments vanish in a run with spin–orbit coupling, so the magnetic order that is given may exist only without it."]}, "run_times": {"relaxation_and_ground_state": ["The learned potential PET-MAD, first guess at the structure, which DFT may not use (6 atoms): 10 s on 4 vCPUs (Intel Xeon).", "Our DFT code, r²SCAN single point, 10 runs: from 4 s (6 atoms, 150 k-points, spin-polarised) to 20 s (6 atoms, 972 k-points) on 4 vCPUs, summing to 94 s.", "Our DFT code, r²SCAN single point, 3 runs (12 atoms, spin-polarised, light settings): from 7 s (240 k-points) to 17 s (216 k-points) on 16 vCPUs, summing to 35 s.", "Our DFT code, r²SCAN relaxation, 2 runs (6 atoms, spin-polarised, 4 steps): 11 s (441 k-points) and 12 s (972 k-points) on 16 vCPUs (Intel Xeon).", "Our DFT code, r²SCAN relaxation (6 atoms, 972 k-points, 4 steps): 13 s on 4 vCPUs (AMD EPYC).", "Our DFT code, r²SCAN single point with band energies (6 atoms, 972 k-points, bands at 171 k-points, spin-polarised): 27 s on 4 vCPUs (Intel Xeon 6975P-C).", "Our DFT code, r²SCAN single point with density of states (6 atoms, 189 k-points, 1,512-point k-mesh for the density of states, spin-polarised): 51 s on 4 vCPUs (AMD EPYC 7R43).", "Our DFT code, r²SCAN+SOC single point with density of states, 2 runs (6 atoms, 189 k-points, 1,512-point k-mesh for the density of states): 50 to 95 s each on 16 vCPUs (AMD EPYC).", "Our DFT code, r²SCAN+SOC single point with density of states (6 atoms, 189 k-points, 1,512-point k-mesh for the density of states): 18 s on 16 vCPUs (AMD EPYC).", "Together these used 72 vCPU-minutes."]}}